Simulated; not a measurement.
{"formula": "Bi2PdO4", "space_group": "I4cm", "property": "electric field gradients and quadrupole couplings", "method": {"name": "r²SCAN", "program": "dft", "known_error": "In our tests on 74 crystals, 83 quadrupole couplings of various elements lay typically 10% from the measured ones, and within 25% four times in five, though small ones can be far off."}, "notes": ["The gradients are for atoms at rest. Vzz is the tensor's principal value of largest size. A coupling is the size of eQVzz/h, for the isotope's tabulated quadrupole moment Q (Stone, IAEA, INDC(NDS)-0833, 2021, and for Bi arXiv:2503.19488). The gradients are calculated with harder PAW data than usual, which can change the gradients at elements other than Bi by about a tenth.", "Spin–orbit coupling is left out, which can move the gradients at and beside Bi. In our tests it moved some heavy elements' by next to nothing, and Bi's in Bi₂Se₃ by over half.", "The remaining notes are on the crystal's structure and ground state.", "A real form can lie above another if it is made at high pressure or temperature. DFT can also misrank two forms, as r²SCAN puts rutile above anatase, and hcp Co above bcc."], "caution": "Some of these results are doubtful; see the notes after them.", "structure": {"cell": {"a": 9.082, "c": 5.607}, "sites": [["Bi", "8c", 0.172, 0.672, 0], ["Pd", "4a", 0, 0, 0.2037], ["O", "16d", 0.1159, 0.1892, 0.192]], "relaxed_in": "r²SCAN", "starting_structure": "a calculated one from the Materials Project"}, "values": {"sites": {"Bi": {"Vzz_1e21_V_per_m2": -40.9, "asymmetry": 0.54, "Vzz_axis": "at 63° to its shortest bond (to O)", "isotope": "209Bi", "quadrupole_coupling_size_MHz": 417, "highest_NQR_line_MHz": 67.9}, "Pd": {"Vzz_1e21_V_per_m2": null}, "O": {"Vzz_1e21_V_per_m2": -7.16, "asymmetry": 0.26, "isotope": "17O", "quadrupole_coupling_size_MHz": 4.43, "highest_NQR_line_MHz": 1.31}}}, "ground_state": {"method": "r²SCAN", "program": "dft", "energy_above_hull_meV_per_atom": 84, "magnetic_order": "none"}, "notes_on_the_results": {"notes": ["In 10²¹ V/m², Vzz comes out as −14.3 (asymmetry 0.00) at Pd. That isn't given as a value, since it's what is left of large parts that cancel, on which our codes have disagreed.", "By Löwdin's projections, Bi's p orbital along the axis of Vzz holds 0.77 electrons, and the two across it 0.54 each on average. These counts move charge from anions to cations, so they compare only between sites with like neighbours, and to about 0.03 electron. In our tests such counts followed large changes of a gradient, but not always those of about 10%.", "At O, a coarser mesh of k-points may change the gradient by up to a quarter, or by 0.04 × 10²¹ V/m² where it is small.", "The remaining notes are on the crystal's structure and ground state.", "The crystal lies 84 meV per atom above another structure of this formula, a measured one (COD 1004064) in space group P4/ncc.", "The ground state's bands, in r²SCAN, touch or overlap only slightly, and that functional can close a real gap."]}, "run_times": {"this_property": ["r²SCAN single point with electric field gradients (14 atoms, 864 k-points, 800 eV cutoff): 30 s on 16 vCPUs (AMD EPYC).", "r²SCAN single point with electric field gradients (14 atoms, 384 k-points, 800 eV cutoff): 96 s on 4 vCPUs (Intel Xeon).", "r²SCAN single point (14 atoms, 384 k-points): 51 s on 4 vCPUs (Intel Xeon).", "Together these used 18 vCPU-minutes."]}}